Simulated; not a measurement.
{"formula": "NbCrIr2", "space_group": "P4/mmm", "property": "magnetic ordering temperature, exchange couplings and magnons", "method": {"name": "r²SCAN linear response, with a classical Monte Carlo", "program": "The DFT code and UppASD 6.0.2"}, "notes": ["The spins are turned slightly, with all the electrons free to relax, and the energy is mapped on E = −Σ J e·e over pairs of unit vectors, so a positive J favours parallel spins.", "The Curie–Weiss temperature is much rougher than an ordering temperature, and can have the wrong sign where couplings compete.", "A coupling's neighbours are the number of such pairs that an atom of its first site has, on average.", "The values leave out spin–orbit coupling.", "The remaining notes are on the crystal's structure and ground state.", "r²SCAN puts the magnetic metals Cr, Fe and Co too low in energy beside many of their compounds, so one that has been made can seem unstable, most of all where that element is among its competing phases.", "r²SCAN can give a metal moments that are too large, or that the real one lacks, and can choose the wrong order."], "caution": "Some of these results are doubtful; see the notes after them.", "structure": {"cell": {"a": 3.994, "c": 3.726}, "sites": [["Nb", "1a", 0, 0, 0], ["Cr", "1c", 0.5, 0.5, 0], ["Ir", "2e", 0, 0.5, 0.5]], "relaxed_in": "r²SCAN", "starting_structure": "a calculated one from the Alexandria database"}, "values": {"neel_temperature_K": 379, "mean_field_temperature_K": 587, "curie_weiss_temperature_K": -89, "model_keeps_the_order": true, "magnon_bandwidth_meV": 227, "fastest_magnon_speed_km_per_s": 57, "mean_spins_with_what_they_induce_μB": {"Cr": 2.87}, "chief_couplings": [{"pair": "Cr–Cr", "distance_Å": 3.73, "neighbours": 2, "spins": "parallel", "J_meV": 29.8}, {"pair": "Cr–Cr", "distance_Å": 3.99, "neighbours": 2, "spins": "opposed", "J_meV": -19.5}, {"pair": "Cr–Cr", "distance_Å": 3.99, "neighbours": 2, "spins": "parallel", "J_meV": -11.7}, {"pair": "Cr–Cr", "distance_Å": 5.46, "neighbours": 8, "spins": "half opposed", "J_meV": 11.5}, {"pair": "Cr–Cr", "distance_Å": 5.65, "neighbours": 4, "spins": "opposed", "J_meV": -24.6}, {"pair": "Cr–Cr", "distance_Å": 6.77, "neighbours": 8, "spins": "opposed", "J_meV": -1.5}, {"pair": "Cr–Cr", "distance_Å": 7.45, "neighbours": 2, "spins": "parallel", "J_meV": -7.3}, {"pair": "Cr–Cr", "distance_Å": 8.46, "neighbours": 4, "spins": "parallel", "J_meV": 2.2}, {"pair": "Cr–Cr", "distance_Å": 8.46, "neighbours": 4, "spins": "opposed", "J_meV": 1.0}]}, "ground_state": {"method": "r²SCAN", "program": "dft", "energy_above_hull_meV_per_atom": 25, "magnetic_order": "antiferromagnetic"}, "notes_on_the_results": {"notes": ["In this calculation it is a metal.", "All of one atom's couplings add up to: Cr +191 meV. In such a sum each counts as positive where it favours this order. The model fades them out between 12 and 24 Å, and each sum is of the faded ones, though the chief couplings are given whole. Pairs that the crystal's symmetry relates have different couplings in this order, which no Heisenberg model on a rigid lattice would give. One cause may be that the order strains the cell, so that the pairs' lengths differ from those listed by up to 0.02 Å. The couplings are therefore averaged for all but the magnons, and then add up to: Cr +152 meV. In the model, parallel spins lie 87 meV per spin above this order, with the structure held.", "In the model this order is stable against every small turn, so no spiral, canting or other order lies lower.", "Couplings that oppose this order cancel 44% of those that favour it. The Monte Carlo's figure is sensitive to errors in that share.", "The magnons are from linear spin-wave theory without anisotropy. The long waves' speed in the slowest direction couldn't be settled. The higher magnons would be broadened by the electrons' spin flips.", "The response is on a k-mesh of 1,000 points, with a smearing of 0.1 eV.", "A metal's distant couplings converge slowly. In our test on 142 metals of up to 16 atoms, by the force theorem, a k-mesh 1.5 times as fine, with the couplings faded out by 36 Å, changed the mean-field temperature by a median 1%. It changed those stiffnesses and magnon speeds that we would give as values by a median 3%, and one in ten by over 14%, and it reversed the order's stability against small turns in 9 of the metals.", "The remaining notes are on the crystal's structure and ground state.", "In its magnetic order, a distortion strains the crystal by up to 0.4%, which is averaged out in the structure that is given."]}, "run_times": {"this_property": ["r²SCAN single point (8 atoms, 144 k-points, spin-polarised, light settings): 16 s on 4 vCPUs (Intel Xeon).", "r²SCAN single point with exchange couplings (8 atoms, 1,000 k-points, spin-polarised): 8.6 min on 16 vCPUs (Intel Xeon).", "UppASD, classical Heisenberg Monte Carlo temperature scan with the model's ground state and spin waves (2 spins and 962 couplings per cell, supercells of some thousands of spins): 7.2 min on 2 vCPUs (AMD EPYC).", "Together these used 2.5 vCPU-hours."]}}